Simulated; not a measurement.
{"formula": "SrCaRh4", "space_group": "F-43m", "property": "relaxed structure and formation energy", "method": {"name": "r²SCAN", "program": "dft", "known_error": "On alloys and other crystals with few anions or none in our tests, it missed measured formation enthalpies by 0.05 eV per atom and volumes by 1.5% on average. Its competing phases and elements may have used any of our builds. Put on one zero, their energies agreed within 0.13 meV per atom in nine of ten, but about one magnetic run in fifty ended in another state."}, "notes": ["A learned potential took the relaxation's first steps, and DFT finished it. No distortion of lower symmetry was looked for, except any that an order of spins or orbitals brings, so the crystal may be unstable against one.", "The hull is built from a list of measured and predicted phases of these elements, in the same method. Most of those were relaxed by a learned potential and then loosely by DFT, which in a few left the potential's cell as it was.", "In our tests the cohesive energies of 22 transition metals missed by 0.4 eV per atom on average, and a compound carries its elements' errors in proportion.", "The states at the Fermi level are averaged over about 0.1 eV.", "The formation energy is relative to fcc Sr (ferromagnetic in r²SCAN, unlike the real metal; the moments lower that metal by about 8 meV per Sr atom), fcc Ca and fcc Rh.", "Our list of phases has no other structure of this formula, so none was compared."], "structure": {"cell": {"a": 7.6}, "sites": [["Sr", "4a", 0, 0, 0], ["Ca", "4c", 0.25, 0.25, 0.25], ["Rh", "16e", 0.6247, 0.6247, 0.6247]], "relaxed_in": "r²SCAN", "before_relaxation": {"source": "a calculated one from the Alexandria database", "space_group": "F-43m", "cell": {"a": 7.671}, "sites": [["Sr", "4a", 0, 0, 0], ["Ca", "4c", 0.25, 0.25, 0.25], ["Rh", "16e", 0.6247, 0.6247, 0.6247]]}}, "values": {"formation_energy_eV_per_atom": -0.345, "energy_above_hull_meV_per_atom": 18, "cohesive_energy_eV_per_atom": 4.62, "band_gap_eV": 0.0, "states_at_fermi_level_per_eV_per_atom": 1.21, "unenhanced_sommerfeld_coefficient_mJ_per_K2_per_mol_of_atoms": 2.85, "density_g_per_cm3": 8.16, "volume_Å3_per_atom": 18.29, "magnetic_order": "none", "dimensions_of_bonding": 3, "is_polar": false, "nearest_neighbours_Å": {"Rh–Rh": 2.68, "Ca–Rh": 3.15, "Sr–Rh": 3.15}, "neighbours": {"Sr": "12 Rh at 3.15 Å and 4 Ca at 3.29 Å", "Ca": "12 Rh at 3.15 Å and 4 Sr at 3.29 Å", "Rh": "6 Rh (3 at 2.68 and 3 at 2.69 Å), 3 Ca at 3.15 Å and 3 Sr at 3.15 Å [icosahedron]"}, "lowest_mixture_of_other_formulas": [{"formula": "SrRh2", "space_group": "Fd-3m", "share_of_atoms": 0.5, "formation_energy_eV_per_atom": -0.278, "structure_is_from": "the Materials Project"}, {"formula": "CaRh2", "space_group": "P6_3/mmc", "share_of_atoms": 0.5, "formation_energy_eV_per_atom": -0.448, "structure_is_by_analogy": true}], "energy_above_that_mixture_meV_per_atom": 18}, "notes_on_the_results": {"notes": ["The relaxed crystal is itself among the listed phases, one from Alexandria.", "No lower state came from starting with parallel or opposed spins. The first, coarse run had moments, which died in the relaxation."]}, "run_times": {"relaxation_and_ground_state": ["The learned potential PET-MAD, first guess at the structure, which DFT may not use (6 atoms): 11 s on 4 vCPUs (AMD EPYC).", "r²SCAN single point, 12 runs: from 7 s (6 atoms, 7×7×7 k-mesh, light settings) to 31 s (12 atoms, 256 k-points, spin-polarised, light settings) on 4 vCPUs (AMD EPYC), summing to 3.1 min.", "r²SCAN single point (12 atoms, 216 k-points, spin-polarised, light settings): 10 s on 16 vCPUs (AMD EPYC).", "r²SCAN relaxation, 2 runs (6 atoms, 7×7×7 k-mesh, spin-polarised, 4 steps): 20 to 22 s each on 4 vCPUs (AMD EPYC).", "r²SCAN single point with band energies (6 atoms, 432 k-points, bands at 72 k-points): 16 s on 4 vCPUs (AMD EPYC).", "Together these used 20 vCPU-minutes."]}}